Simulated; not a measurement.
{"formula": "Cs2SnI4", "space_group": "I4/mmm", "property": "spin–orbit splittings at the band edges", "method": {"name": "r²SCAN with spin–orbit coupling", "program": "dft", "known_error": "In our tests on 11 semiconductors with no atom heavier than tellurium, r²SCAN's split-off energies were typically 5% under the measured ones (in Carrier and Wei, arXiv:cond-mat/0403409), while its gaps are usually too narrow, and its spin splittings have had only one test against measurement (Sakano et al., arXiv:1205.3005)."}, "notes": ["The bands, and so the gap, were made self-consistent with spin–orbit coupling, with no atom moved.", "The crystal has an inversion, which with time reversal keeps every level twofold, so no band's spins are split.", "Coordinates of k are in the reciprocal axes of the conventional cell.", "The remaining notes are on the crystal's structure and ground state.", "With spin–orbit coupling a gap in r²SCAN+rVV10 is usually too narrow, so it needn't be nearer the real one than the gap without."], "caution": "The crystal's structure or ground state is in some doubt; see the notes after the results.", "values": {"r²SCAN_gap_without_the_coupling_eV": 0.95, "r²SCAN_gap_with_the_coupling_eV": 0.74, "valence_top_at": "zone-boundary point k = (0.5, 0.5, 0)", "conduction_bottom_at": "zone-boundary point k = (0.5, 0.5, 0)", "valence_spin_splitting_meV": 0, "valence_spin_splitting_coefficient_α_eV_Å": 0, "conduction_spin_splitting_meV": 0, "conduction_spin_splitting_coefficient_α_eV_Å": 0}, "structure": {"cell": {"a": 6.101, "c": 19.106}, "sites": [["Cs", "4e", 0, 0, 0.3621], ["Sn", "2a", 0, 0, 0], ["I", "4c", 0, 0.5, 0], ["I", "4e", 0, 0, 0.1651]], "relaxed_in": "r²SCAN+rVV10", "starting_structure": "a calculated one from the Open Quantum Materials Database"}, "ground_state": {"method": "r²SCAN+rVV10", "program": "dft", "energy_above_hull_meV_per_atom": 32, "magnetic_order": "none"}, "notes_on_the_results": {"notes": ["Without the coupling, neither edge is a threefold level that lies clear of the other bands, so no split-off energy is given.", "The remaining notes are on the crystal's structure and ground state.", "At its size, the gap in r²SCAN+rVV10 is typically 20 to 40% too narrow, by our tests, and can be under half the real one."]}, "run_times": {"this_property": ["r²SCAN single point, 2 runs (7 atoms): 10 s (32 k-points) and 16 s (147 k-points) on 4 vCPUs (Intel Xeon).", "r²SCAN single point with band energies, 6 runs (7 atoms, 32 k-points): from 11 s (bands at 7 k-points) to 28 s (bands at 41 k-points) on 4 vCPUs (Intel Xeon), summing to 96 s.", "r²SCAN+SOC single point with band energies (7 atoms, 32 k-points, with a search for the band edges over many further k-points): 13 s on 16 vCPUs (Intel Xeon).", "Together these used 12 vCPU-minutes."]}}